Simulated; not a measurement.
{"formula": "Cs2Th(AsO4)2", "space_group": "I4_1/amd", "property": "electronic permittivity and Born charges", "method": {"name": "HSE06 perturbation theory, with the ions held, on the structure from r²SCAN", "program": "dft", "known_error": "In our tests of HSE06 on 19 crystals without moments, the electronic permittivity was typically 2% from the measured one, and at worst 35% too low."}, "notes": ["The indices and the reflectance, at normal incidence, hold well below the gap and above the vibrations, and the polarisability is by Clausius and Mossotti's relation. A single permittivity is a mean over directions, and the single index and the reflectance follow from the mean electronic permittivity. The principal indices are listed lowest first, and the birefringence is their spread.", "Tensors have x along a and y in the plane of a and b, and a Born tensor is that of the atom at its site's listed position, with a row for each direction of the field. An element's sites are numbered in the structure's order.", "The structure's stability wasn't tested in HSE06.", "The values leave out spin–orbit coupling.", "The remaining notes are on the crystal's structure and ground state.", "The gap in r²SCAN is typically 20 to 30% too narrow, by our tests."], "values": {"electronic_permittivity": 2.81, "refractive_index": 1.68, "principal_refractive_indices": [1.671, 1.671, 1.686], "birefringence": 0.015, "reflectance_below_the_gap": 0.064, "electronic_polarisability_Å3_per_formula_unit": 22.6, "electronic_permittivity_tensor": [[2.79, 0, 0], [0, 2.79, 0], [0, 0, 2.84]], "born_charges_e": [{"site": "Cs", "mean": 1.37, "tensor": [[1.81, 0, 0], [0, 1.29, 0.26], [0, 0.24, 1.03]]}, {"site": "Th", "mean": 5.55, "tensor": [[5.39, 0, 0], [0, 5.39, 0], [0, 0, 5.85]]}, {"site": "As", "mean": 3.5, "tensor": [[4.09, 0, 0], [0, 2.56, 0], [0, 0, 3.86]]}, {"site": "O1", "mean": -2.05, "tensor": [[-0.98, 0, 0], [0, -3.43, 0.78], [0, 0.97, -1.75]]}, {"site": "O2", "mean": -1.77, "tensor": [[-1.28, 0, 0], [0, -1.88, 0.11], [0, 0.04, -2.16]]}]}, "structure": {"origin_choice": 2, "cell": {"a": 7.367, "c": 18.557}, "sites": [["Cs", "8c", 0, 0, 0], ["Th", "4b", 0, 0.25, 0.375], ["As", "8e", 0, 0.25, 0.1995], ["O", "16h", 0, 0.0663, 0.605], ["O", "16h", 0, 0.0729, 0.2573]], "relaxed_in": "r²SCAN", "starting_structure": "a measured one from the Crystallography Open Database"}, "ground_state": {"method": "r²SCAN", "program": "dft", "energy_above_hull_meV_per_atom": 0, "magnetic_order": "none"}, "run_times": {"this_property": ["HSE06 single point (26 atoms, 9 k-points): 14 s on 16 vCPUs (AMD EPYC).", "HSE06 DFPT permittivity and Born charges with their ground state (26 atoms, 9 k-points, further k-points of its own for the field's response): 69 s on 32 vCPUs (AMD EPYC).", "Together these used 41 vCPU-minutes."]}}